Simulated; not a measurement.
{"subject": "A step of wet etching: the Si–O bond of SiH(OH)₂–OSiH₃, attacked in water by F⁻, with 3 further water molecules", "context": "The cluster is a free molecule that stands for one site of hydrogen silsesquioxane, with no lattice to hold it. The etchant is met in ammonium fluoride and buffered HF. Clusters and etchants are crossed systematically, so this needn't be a workable etch, and one step's rate isn't a film's etch rate.", "cluster_smiles": "O[SiH:1](O)[O:2][SiH3]", "etchant_smiles": "[F-:3]", "numbered_atoms": "1 is the centre, 2 leaves it, and 3 or an atom like it attacks. Protons on N, O, S and halogens are free to move, so the names are of the starting forms.", "total_charge": -1, "method": {"search": "A learned potential (OrbMol-v2), with a correction for the solvent that we fitted to DFT, searched at random for the complexes, intermediates and saddles, with protons passing directly or by way of the other molecules. It kept only paths on which the named etchant breaks the named bond, though a water may bind the centre too, and which leave the cluster's other bonds whole. So an attack by another of the molecules, on another bond or on a capping group may be faster. Most of that search ran on a quicker network that we taught to copy the potential, which then refined the lowest. All structures are closed shells, so no path by way of radicals, or of the solid's own electrons and holes, was searched.", "structures_and_vibrations": "B3LYP-D4 in PySCF, in a C-PCM continuum of water with SMD's radii (but at least 2 Å for metals), then converged the lowest candidates, followed each saddle downhill to both its ends by relaxations in short steps, and gave the vibrations, by differences of its forces. Its basis is def2-SVP on H to F, and def2-TZVP on heavier atoms without the main groups' f functions, with diffuse functions on N, chalcogens and halogens. Every structure, vibration and energy here is from DFT or beyond. ", "energies": "Final energies are single points by PySCF, in the def2-TZVPD basis with density fitting, in SMD's continuum of water at 25 °C, with SMD18's radii for Br and I and at least 2 Å for each metal. Elements past Kr have def2's scalar-relativistic core potentials, and there is no other relativity, no spin–orbit coupling and no counterpoise correction. The second continuum is C-PCM, with 1.2 times the van der Waals radii (1.32 Å for H, and at least 2.4 Å for metals) and no surface tensions. The values in a vacuum are on the same structures. There most ions with two or more negative charges don't bind their last electrons, which only the basis holds in. CCSD(T) is a composite estimate of its basis limit in a vacuum, with ωB97M-V's solvation energy added: Hartree–Fock in quadruple zeta, MP2's correlation extrapolated from triple and quadruple zeta (both by PySCF), and Psi4's DLPNO-CCSD(T) less its local MP2 in triple zeta, with its normal cut-offs, but for a tight one on pairs and looser ones on triples. The bases are jun-cc-pV(n+d)Z for H, B to F and Al to Cl, cc-pwCVnZ for the d block, and aug-cc-pwCVnZ less its highest diffuse shell for the heavier p block, with core potentials from Cu on. The d block's outer cores and the heavier p block's d shells are correlated, and other cores are frozen. On 14 small reactions of ours, the local approximation was 0.014 eV (0.6% of their mean size) from canonical CCSD(T) on average, and at most 0.04 eV (3%), and bound every complex a little too weakly.", "charges_and_bond_orders": "Charges, Wiberg's bond orders (both in intrinsic atomic orbitals) and frontier levels are ωB97M-V's in SMD. Atoms are numbered by their lines in that point's own structure, and angles are in degrees.", "free_energies": "A free energy adds to each method's energy the zero-point and thermal terms of a rigid rotor and harmonic oscillator, with Grimme's free-rotor entropy for soft modes, at 1 mol/L. Each state is the lowest arrangement that was found for it, with no symmetry number or entropy of conformers, so values are for one bond. Changes of conformer and of hydrogen bonds, the moves of protons away from an intermediate's centre or within the reactants' and products' complexes, and a metal's uptake of water are all taken to be fast.", "barriers_and_rates": "The barrier is the largest rise in free energy along the path, from the separate reactants, their complex, or any intermediate that is reached before that rise's top. B3LYP-D4, with estimated thermal terms, judges which minima off the path are so reached. But where such a minimum seemed deep enough to raise the barrier, and its way in lay within about 30 kJ/mol of that top, ωB97M-V at 25 °C settles it for all methods. Every method's barrier is along the path that is lowest by ωB97M-V, which needn't be its own lowest. Rates are Eyring's, with no tunnelling or recrossing. The continuum is that of pure water at 25 °C at every temperature, which is a rough stand-in for a hot or concentrated bath, and its own entropy is counted in the energy. Bringing molecules together costs a gas's entropy here, so a barrier from the separate reactants probably grows too fast with temperature, by roughly 15 kJ/mol in 100 K, and these rates give no reliable activation energy."}, "known_errors": "These calculations missed their check against measurements, in every method. On 31 measured rates of molecules in water, ωB97M-V's barriers are 13 kJ/mol (17%) off on average, which is over a hundredfold in rate. It orders 49 of 53 clearly different pairs of molecules' rates rightly, but its differences are about as far off as the measured ones are large. Against 19 etch rates of Si, Ge and their compounds, each taken as one site's barrier, it's 27 kJ/mol (30%) off, and orders only 16 of 21 clear pairs rightly, so it doesn't predict selectivities. Its 22 activation energies are 30 kJ/mol (51%) too low on average. No molecule tested an oxidation, fluoride's attack on Si, or any bond of Si or Ge but Si–O, and nothing tested HfO₂, ZrO₂, a low-k film or any III–V compound but AlN. For Si–O bonds, ωB97M-V's barriers are 13 kJ/mol (19%) too high on average for four methylsiloxanes with H₃O⁺ and OH⁻, but 30 (30%) too low against six etch rates of silica. In our own tests, three new searches in place of the one, with an earlier and less thorough way of following them up, moved 102 barriers by 4 kJ/mol (6%) on average, 13 of them by over 10, and by at most 26. Converging and vibrating the structures again in a triple-zeta basis on every atom moved 21 smaller cases' barriers by 1.2 kJ/mol (1.4%) on average, and by at most 4. The forces leave out the grid's response. Adding it, on a finer grid, moved 34 structures' free energies by 0.3 kJ/mol on average (0.4% of a typical barrier), and by at most 3.", "separate_reactants": {"about": "The zero of every level is the cluster alone at 1 mol/L, and the etchant together with its waters at 1 mol/L, each in the continuum.", "cluster": {"centre": "Si2", "centre's_charge": 1.71, "centre's_neighbours": [{"atoms": "Si2–O4", "group": "O(Si), which leaves", "length_ang": 1.625, "bond_order": 0.73, "charge": -1.02, "hydrogen_bonds_accepted": 0}, {"atoms": "Si2–O1", "group": "OH", "length_ang": 1.64, "bond_order": 0.77, "charge": -0.91, "hydrogen_bonds_accepted": 0, "angle_from_the_leaving_atom": 112}, {"atoms": "Si2–O3", "group": "OH", "length_ang": 1.645, "bond_order": 0.74, "charge": -0.92, "hydrogen_bonds_accepted": 0, "angle_from_the_leaving_atom": 105}, {"atoms": "Si2–H7", "group": "H", "length_ang": 1.468, "bond_order": 0.84, "charge": -0.21, "angle_from_the_leaving_atom": 110}], "highest_filled_eV": -11.179, "lowest_empty_eV": 0.828}, "etchant_with_its_waters": {"molecules": "F⁻ + 3 H₂O", "highest_filled_eV": -11.043, "imaginary_modes_counted_as_real_per_cm": ["44i"]}}, "mechanism": "associative: the centre takes a new group, and the bond breaks afterwards", "lowest_path_found": [{"point": "the reactants' complex", "molecules": "Si₂H₆O₃ + F⁻ + 3 H₂O", "free_energy_at_25_C_kJ_per_mol": {"ωB97M-V": 16.5, "PBE0-D3(BJ)": 11.8, "r²SCAN-D4": 6.1, "LC-ωPBE-D3(BJ)": 20.7, "CCSD(T)": 21.1, "ωB97M-V in C-PCM": 9.4}, "energy_without_thermal_terms_by_ωB97M-V_kJ_per_mol": -59.7, "centre": "Si2", "centre's_charge": 1.66, "centre's_neighbours": [{"atoms": "Si2–O4", "group": "O(Si), which leaves", "length_ang": 1.644, "bond_order": 0.69, "charge": -1.03, "hydrogen_bonds_accepted": 0}, {"atoms": "Si2–O1", "group": "OH", "length_ang": 1.635, "bond_order": 0.79, "charge": -0.95, "hydrogen_bonds_accepted": 0, "angle_from_the_leaving_atom": 108}, {"atoms": "Si2–O3", "group": "OH", "length_ang": 1.629, "bond_order": 0.8, "charge": -0.96, "hydrogen_bonds_accepted": 0, "angle_from_the_leaving_atom": 110}, {"atoms": "Si2–H11", "group": "H", "length_ang": 1.471, "bond_order": 0.85, "charge": -0.22, "angle_from_the_leaving_atom": 110}]}, {"point": "saddle 1", "what": "Between the two ends of its descents, Si2–F6 forms.", "unstable_mode_per_cm": "118i", "that_mode_mostly_changes": ["Si2–F6"], "free_energy_at_25_C_kJ_per_mol": {"ωB97M-V": 33.8, "PBE0-D3(BJ)": 39.0, "r²SCAN-D4": 28.1, "LC-ωPBE-D3(BJ)": 44.0, "CCSD(T)": 40.2, "ωB97M-V in C-PCM": 30.3}, "energy_without_thermal_terms_by_ωB97M-V_kJ_per_mol": -41.4, "centre": "Si2", "centre's_charge": 1.66, "centre's_neighbours": [{"atoms": "Si2–O4", "group": "O(Si), which leaves", "length_ang": 1.679, "bond_order": 0.64, "charge": -1.04, "hydrogen_bonds_accepted": 0}, {"atoms": "Si2–O1", "group": "OH", "length_ang": 1.662, "bond_order": 0.72, "charge": -0.93, "hydrogen_bonds_accepted": 0, "angle_from_the_leaving_atom": 98}, {"atoms": "Si2–O3", "group": "OH", "length_ang": 1.647, "bond_order": 0.75, "charge": -0.93, "hydrogen_bonds_accepted": 0, "angle_from_the_leaving_atom": 99}, {"atoms": "Si2–F6", "group": "F", "length_ang": 2.265, "bond_order": 0.19, "charge": -0.67, "hydrogen_bonds_accepted": 2, "angle_from_the_leaving_atom": 175}, {"atoms": "Si2–H11", "group": "H", "length_ang": 1.468, "bond_order": 0.82, "charge": -0.24, "angle_from_the_leaving_atom": 101}]}, {"point": "intermediate 1", "what": "an adduct", "molecules": "Si₂H₆O₃F⁻ + 3 H₂O", "free_energy_at_25_C_kJ_per_mol": {"ωB97M-V": 23.3, "PBE0-D3(BJ)": 25.9, "r²SCAN-D4": 19.3, "LC-ωPBE-D3(BJ)": 31.5, "CCSD(T)": 24.7, "ωB97M-V in C-PCM": 16.8}, "energy_without_thermal_terms_by_ωB97M-V_kJ_per_mol": -56.7, "centre": "Si2", "centre's_charge": 1.68, "centre's_neighbours": [{"atoms": "Si2–O4", "group": "O(Si), which leaves", "length_ang": 1.763, "bond_order": 0.53, "charge": -1.03, "hydrogen_bonds_accepted": 1}, {"atoms": "Si2–O1", "group": "OH", "length_ang": 1.692, "bond_order": 0.67, "charge": -0.88, "hydrogen_bonds_accepted": 1, "angle_from_the_leaving_atom": 91}, {"atoms": "Si2–O3", "group": "OH", "length_ang": 1.69, "bond_order": 0.68, "charge": -0.89, "hydrogen_bonds_accepted": 1, "angle_from_the_leaving_atom": 91}, {"atoms": "Si2–F6", "group": "F", "length_ang": 1.769, "bond_order": 0.45, "charge": -0.68, "hydrogen_bonds_accepted": 0, "angle_from_the_leaving_atom": 180}, {"atoms": "Si2–H11", "group": "H", "length_ang": 1.488, "bond_order": 0.79, "charge": -0.27, "angle_from_the_leaving_atom": 92}]}, {"point": "saddle 2", "what": "Between the two ends of its descents, Si2–O4 breaks.", "unstable_mode_per_cm": "93i", "that_mode_mostly_changes": ["Si2–O4"], "free_energy_at_25_C_kJ_per_mol": {"ωB97M-V": 53.4, "PBE0-D3(BJ)": 51.6, "r²SCAN-D4": 42.1, "LC-ωPBE-D3(BJ)": 62.9, "CCSD(T)": 55.3, "ωB97M-V in C-PCM": 48.0}, "energy_without_thermal_terms_by_ωB97M-V_kJ_per_mol": -24.1, "centre": "Si2", "centre's_charge": 1.72, "centre's_neighbours": [{"atoms": "Si2–O4", "group": "O(Si), which leaves", "length_ang": 2.479, "bond_order": 0.17, "charge": -1.04, "hydrogen_bonds_accepted": 2}, {"atoms": "Si2–O1", "group": "OH", "length_ang": 1.632, "bond_order": 0.78, "charge": -0.94, "hydrogen_bonds_accepted": 0, "angle_from_the_leaving_atom": 86}, {"atoms": "Si2–O3", "group": "OH", "length_ang": 1.649, "bond_order": 0.74, "charge": -0.92, "hydrogen_bonds_accepted": 0, "angle_from_the_leaving_atom": 78}, {"atoms": "Si2–F6", "group": "F", "length_ang": 1.646, "bond_order": 0.56, "charge": -0.62, "hydrogen_bonds_accepted": 0, "angle_from_the_leaving_atom": 175}, {"atoms": "Si2–H11", "group": "H", "length_ang": 1.467, "bond_order": 0.81, "charge": -0.24, "angle_from_the_leaving_atom": 79}]}, {"point": "the products' complex", "molecules": "SiH₂O₂F⁻ + SiH₄O + 3 H₂O", "free_energy_at_25_C_kJ_per_mol": {"ωB97M-V": 34.5, "PBE0-D3(BJ)": 28.5, "r²SCAN-D4": 21.0, "LC-ωPBE-D3(BJ)": 41.9, "CCSD(T)": 37.0, "ωB97M-V in C-PCM": 29.0}, "energy_without_thermal_terms_by_ωB97M-V_kJ_per_mol": -39.5, "centre": "Si2", "centre's_charge": 1.68, "centre's_neighbours": [{"atoms": "Si2–O4", "group": "OH(Si), which leaves", "length_ang": 3.566, "bond_order": 0, "charge": -0.94, "hydrogen_bonds_accepted": 1}, {"atoms": "Si2–O1", "group": "OH", "length_ang": 1.641, "bond_order": 0.76, "charge": -0.95, "hydrogen_bonds_accepted": 0}, {"atoms": "Si2–O3", "group": "O", "length_ang": 1.586, "bond_order": 0.96, "charge": -1.08, "hydrogen_bonds_accepted": 2}, {"atoms": "Si2–F6", "group": "F", "length_ang": 1.644, "bond_order": 0.57, "charge": -0.61, "hydrogen_bonds_accepted": 0}, {"atoms": "Si2–H11", "group": "H", "length_ang": 1.477, "bond_order": 0.83, "charge": -0.24}]}], "barrier": {"at_25_C_kJ_per_mol": {"ωB97M-V": 53.4, "PBE0-D3(BJ)": 51.6, "r²SCAN-D4": 42.1, "LC-ωPBE-D3(BJ)": 62.9, "CCSD(T)": 55.3, "ωB97M-V in C-PCM": 48.0}, "range_over_the_methods_kJ_per_mol": 20.8, "that_range_as_percent_of_ωB97M-V's_barrier": 39, "by_ωB97M-V_it_runs": "from the separate reactants to saddle 2", "its_parts_by_ωB97M-V_kJ_per_mol": {"energy_in_a_vacuum": -107.4, "the_continuum": 83.2, "zero_point_energy": 15.8, "thermal_enthalpy": -6.5, "minus_T_times_entropy": 68.3}, "the_same_rise_by_the_structures'_B3LYP-D4_kJ_per_mol": 64.8}, "rates": [{"celsius": 25, "barrier_by_ωB97M-V_kJ_per_mol": 53.4, "log10_of_the_rate_per_second_with_1_mol_per_L_of_etchant": {"ωB97M-V": 3.4, "PBE0-D3(BJ)": 3.7, "r²SCAN-D4": 5.4, "LC-ωPBE-D3(BJ)": 1.8, "CCSD(T)": 3.1, "ωB97M-V in C-PCM": 4.4}, "log10_of_the_dilute_rate_constant_from_the_separate_reactants_by_ωB97M-V_L_per_mol_s": 3.4}, {"celsius": 80, "barrier_by_ωB97M-V_kJ_per_mol": 65.3, "log10_of_the_rate_per_second_with_1_mol_per_L_of_etchant": {"ωB97M-V": 3.2, "PBE0-D3(BJ)": 3.5, "r²SCAN-D4": 4.9, "LC-ωPBE-D3(BJ)": 1.8, "CCSD(T)": 2.9, "ωB97M-V in C-PCM": 4.0}}], "net_reaction": {"about": "That bond's reaction with the neutral reagent, between separate molecules in the continuum with no explicit water, each at 1 mol/L but for water, which is pure. Against eight measured equilibria, ωB97M-V's net reactions are 28 kJ/mol (109%) too favourable for the four in which HF replaces a borate's OH, and 6 (47%) off on average for the rest. Against the NBS tables (Wagman et al., J. Phys. Chem. Ref. Data 11, Suppl. 2, 1982), ωB97M-V in SMD hydrates a lone HF 14 kJ/mol (43%) too weakly, and a water 4 kJ/mol (16%) too strongly, which by itself makes the side with HF too high.", "smiles": "F + O[SiH](O)O[SiH3] >> O[SiH3] + O[SiH](O)F", "free_energy_at_25_C_kJ_per_mol": {"ωB97M-V": -31.6, "PBE0-D3(BJ)": -29.6, "r²SCAN-D4": -33.5, "LC-ωPBE-D3(BJ)": -29.1, "CCSD(T)": -29.6, "ωB97M-V in C-PCM": -28.3}, "energy_without_thermal_terms_by_ωB97M-V_kJ_per_mol": -24.2}, "starts_in_the_search": 10167, "series": ["Si–OSiH₃, with OH or H on the centre, in which what changes is the number of H groups on the centre", "SiH(OH)₂–OSiH₃ with each etchant"], "structures_ang": {"the separate cluster": ["O -1.277 1.884 0.457", "Si -0.528 0.517 0.965", "O -1.491 -0.809 0.823", "O 0.790 0.180 0.076", "Si 1.501 -0.727 -1.105", "H -1.636 1.933 -0.444", "H -0.141 0.790 2.353", "H -2.372 -0.798 1.228", "H 2.922 -0.323 -1.189", "H 0.829 -0.480 -2.403", "H 1.403 -2.166 -0.761"], "the reactants' complex": ["O 1.669 -0.707 -1.481", "Si 0.576 0.436 -1.894", "O 0.555 1.732 -0.908", "O -0.912 -0.262 -1.942", "Si -2.533 -0.068 -1.757", "F -0.061 1.449 1.520", "O 1.448 -1.758 0.970", "O 2.231 0.530 2.350", "O -1.143 -0.919 1.493", "H 1.598 -1.137 -0.580", "H 0.944 0.906 -3.239", "H 0.296 1.630 0.068", "H -3.116 -1.349 -1.295", "H -3.138 0.298 -3.062", "H -2.826 1.002 -0.772", "H 0.488 -1.622 1.159", "H 1.871 -1.034 1.489", "H 1.375 0.949 2.055", "H 2.927 1.028 1.896", "H -0.795 0.016 1.540", "H -1.453 -1.120 2.388"], "saddle 1": ["O 0.123 1.685 1.515", "Si -0.836 0.874 0.426", "O -0.106 0.221 -0.898", "O -1.555 2.206 -0.301", "Si -1.360 3.100 -1.657", "F 0.072 -0.861 1.564", "O 1.341 -2.180 -1.113", "O 2.627 -1.262 1.217", "O -0.672 -3.157 0.602", "H 0.593 1.063 2.093", "H -2.014 0.183 0.962", "H 0.398 -0.622 -0.855", "H -2.201 4.316 -1.535", "H 0.056 3.516 -1.840", "H -1.786 2.349 -2.866", "H 1.975 -1.944 -0.400", "H 0.653 -2.699 -0.642", "H 3.047 -0.401 1.074", "H 1.673 -1.054 1.415", "H -1.558 -3.057 0.221", "H -0.470 -2.276 1.022"], "intermediate 1": ["O 1.593 -0.583 -0.636", "Si 1.293 -0.016 0.931", "O 0.843 1.599 1.145", "O -0.398 -0.499 0.804", "Si -1.275 -1.415 1.838", "F 2.992 0.458 1.057", "O -1.847 0.319 -1.392", "O 0.221 -0.671 -2.997", "O -0.920 2.854 -0.624", "H 2.518 -0.454 -0.895", "H 1.514 -0.896 2.110", "H 1.609 2.181 1.255", "H -2.665 -1.487 1.321", "H -1.308 -0.834 3.207", "H -0.739 -2.799 1.946", "H -1.369 0.018 -0.582", "H -1.261 -0.002 -2.112", "H 0.105 -1.601 -3.241", "H 0.721 -0.690 -2.144", "H -1.338 2.055 -1.014", "H -0.290 2.466 0.024"], "saddle 2": ["O -1.069 -1.258 -1.654", "Si -0.391 0.097 -2.261", "O -0.893 1.558 -1.684", "O 0.827 0.248 -0.106", "Si 2.406 0.588 -0.179", "F -1.176 0.147 -3.706", "O -0.058 -2.098 0.709", "O -0.590 1.195 1.929", "O -1.901 -1.099 2.604", "H -0.756 -1.625 -0.788", "H 1.003 0.001 -2.710", "H -0.480 1.738 -0.823", "H 2.967 0.925 1.165", "H 2.703 1.755 -1.066", "H 3.218 -0.553 -0.704", "H 0.400 -1.226 0.536", "H -0.726 -1.882 1.396", "H -0.040 0.868 1.154", "H -1.130 1.915 1.570", "H -2.795 -1.087 2.231", "H -1.520 -0.209 2.387"], "the products' complex": ["O 1.746 1.215 -0.610", "Si 1.504 1.410 1.001", "O 0.198 0.723 1.581", "O -1.757 0.381 -0.010", "Si -1.870 1.365 -1.325", "F 2.824 0.774 1.747", "O 0.355 -1.847 2.240", "O 1.328 -1.232 -1.676", "O -0.789 -2.223 -0.259", "H 1.578 0.320 -1.014", "H 1.625 2.861 1.249", "H -0.970 0.539 0.644", "H -3.298 1.441 -1.722", "H -1.372 2.730 -1.010", "H -1.093 0.836 -2.477", "H -0.239 -2.005 2.988", "H 0.303 -0.861 2.063", "H 0.556 -1.641 -1.202", "H 1.048 -1.167 -2.601", "H -0.395 -2.248 0.646", "H -1.282 -1.372 -0.252"]}, "run_times": ["search by a learned potential (OrbMol-v2) plus a model of solvation, 3 runs (10 to 21 atoms): 52 to 1,629 s each on 16 vCPUs (AMD EPYC, Intel Xeon).", "convergence of saddles, with the descents to their ends, by B3LYP-D4 in C-PCM water, in PySCF, 2 runs (21 atoms): 333 to 408 s each on 8 vCPUs (AMD EPYC).", "relaxation of the lowest candidates by B3LYP-D4 in C-PCM water, in PySCF, 3 runs (21 atoms): 260 to 279 s each on 8 vCPUs (AMD EPYC).", "vibrations by B3LYP-D4 in C-PCM water, in PySCF, 5 runs (21 atoms): 280 to 525 s each on 16 vCPUs (AMD EPYC, Intel Xeon).", "relaxation of the lowest candidates by B3LYP-D4 in C-PCM water, in PySCF, 5 runs (2 to 11 atoms): 12 to 149 s each on 4 vCPUs (AMD EPYC, Intel Xeon).", "vibrations by B3LYP-D4 in C-PCM water, in PySCF, 5 runs (2 to 11 atoms): 7 to 135 s each on 4 vCPUs (AMD EPYC, Intel Xeon).", "search by a learned potential (OrbMol-v2) plus a model of solvation, 3 runs (2 to 7 atoms): 11 to 138 s each on 4 vCPUs (AMD EPYC).", "def2-TZVPD single points in PySCF, in four functionals in SMD water, and in ωB97M-V also in C-PCM and a vacuum, 10 runs (2 to 21 atoms): 11 to 979 s each on 4 vCPUs (AMD EPYC, Intel Xeon)."]}